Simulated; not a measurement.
{"formula": "SrIrIn3Ga", "space_group": "Pmma", "property": "electric field gradients and quadrupole couplings", "method": {"name": "r²SCAN", "program": "our DFT code", "known_error": "In our tests on 74 crystals, 83 quadrupole couplings of various elements lay typically 10% from the measured ones, and within 25% four times in five, though small ones can be far off."}, "notes": ["The gradients are for atoms at rest. Vzz is the tensor's principal value of largest size. A coupling is the size of eQVzz/h, for the isotope's tabulated quadrupole moment Q (Stone, IAEA, INDC(NDS)-0833, 2021). A site's number counts its element's sites in the structure's order. The gradients are calculated with harder PAW data than usual, which can change the gradients at elements other than Ir by about a tenth.", "Spin–orbit coupling is left out, which can move the gradients at and beside Ir and In. In our tests it moved some heavy elements' by next to nothing, and Bi's in Bi₂Se₃ by over half.", "The gradient at Ir is less sure than the known error says. In our repeats of gradients over 0.3 × 10²¹ V/m² that passed our other checks, our DFT code's and VASP's sizes differed by over a quarter at 17 of 48 sites of Ni and 12 of 44 of Ir, against 4% of all others."], "caution": "Some of these results are doubtful; see the notes after them.", "values": {"sites": {"Sr": {"Vzz_1e21_V_per_m2": 3.88, "asymmetry": 0.94, "isotope": "87Sr", "quadrupole_coupling_size_MHz": 28.6, "highest_NQR_line_MHz": 4.41}, "In1": {"Vzz_1e21_V_per_m2": 7.59, "asymmetry": 0.1, "isotope": "115In", "quadrupole_coupling_size_MHz": 142, "highest_NQR_line_MHz": 23.6}, "In2": {"Vzz_1e21_V_per_m2": 9.21, "asymmetry": 0.33, "isotope": "115In", "quadrupole_coupling_size_MHz": 172, "highest_NQR_line_MHz": 28.4}, "Ga": {"Vzz_1e21_V_per_m2": -20.4, "asymmetry": 0.09, "isotope": "69Ga", "quadrupole_coupling_size_MHz": 84.4, "highest_NQR_line_MHz": 42.3}}}, "structure": {"cell": {"a": 8.246, "b": 4.381, "c": 7.586}, "sites": [["Sr", "2e", 0.25, 0, 0.3976], ["Ir", "2e", 0.25, 0, 0.8317], ["In", "2f", 0.25, 0.5, 0.0691], ["In", "4j", 0.0632, 0.5, 0.6998], ["Ga", "2a", 0, 0, 0]], "relaxed_in": "r²SCAN", "starting_structure": "a calculated one from the Open Quantum Materials Database"}, "ground_state": {"method": "r²SCAN", "program": "our DFT code", "energy_above_hull_meV_per_atom": 0, "magnetic_order": "none"}, "notes_on_the_results": {"notes": ["At Ir, a coarser mesh of k-points changes the gradient by 19%.", "By Löwdin's projections, Ir's d orbitals hold 8.16 electrons, and dxy + dx²−y² − (dxz + dyz)/2 − dz² is +0.11, with z along the axis of Vzz. These counts move charge from anions to cations, so they compare only between sites with like neighbours, and to about 0.03 electron. A positive imbalance makes Vzz more positive, but uneven p orbitals, which aren't counted, often outweigh it.", "At Sr, In1, In2 and Ga, a coarser mesh of k-points may change the gradient by up to a quarter, or by 0.04 × 10²¹ V/m² where it is small.", "Where the asymmetry is near 1, Vzz's sign and axis say little."]}, "run_times": {"this_property": ["Our DFT code, r²SCAN single point with electric field gradients, 2 runs (12 atoms, 800 eV cutoff): 44 s (320 k-points) and 76 s (672 k-points) on 16 vCPUs (AMD EPYC).", "Our DFT code, r²SCAN single point (12 atoms, 320 k-points): 15 s on 16 vCPUs (AMD EPYC).", "Together these used 36 vCPU-minutes."]}}